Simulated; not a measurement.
{"formula": "CeRh2P2", "space_group": "P4/nmm", "property": "orbital make-up of the electronic states", "method": {"name": "r²SCAN, with Löwdin's projections of the states", "program": "our DFT code", "known_error": "In our tests on 61 crystals, our DFT code and VASP agreed within 0.05 eV on a centre and 1 point on a share nine times in ten, but another choice of orbitals often changes a share by 10 to 60% of itself, and typically moves a centre by 0.1 eV, or by 0.3 for an early metal's d and 0.7 for a metal's p."}, "notes": ["Our DFT code projects the states on free atoms' orbitals, made orthogonal by Löwdin's method, and our own script averages over energy, so counts and shares are approximate.", "A shell's centre is the mean energy of the middle 80% of its filled states, over all its element's atoms, and its marks are the means around their 10% and 90% points. Its count includes its share of the bonds, so a formally empty shell has one too.", "Energies are from the Fermi level, and states are counted down to −12 eV, or −17 for Ce 5d and P 3p. A shell may have gaps between its marks, so its centre is a mean and needn't be a level. Weight in a distant band can pull a mark far out, and the centre too.", "Densities of states are of both spins, and are converged to about 5%, except beside narrow peaks and in dips. Those at the Fermi level are averaged over about 0.1 eV, so beside a steep edge they take in its tail.", "The rest of the states lies in shells that aren't named, such as most elements' outer s, or in no orbital, as between the atoms. Most metals' empty p shells aren't projected on, so their neighbours' counts and shares take in part of that weight.", "The d shell of Ce is wide enough to take in part of the neighbours' states, so its weight in the filled states and at the Fermi level can be too high.", "These states are calculated without spin–orbit coupling, which would split Ce 4f.", "The remaining notes are on the crystal's structure and ground state.", "r²SCAN leaves the 4f electron of trivalent Ce at the Fermi level, which can make an insulator a metal. A partly filled 4f shell has several states in r²SCAN, and a calculation can end in one that is up to 0.1 eV per atom above the lowest.", "r²SCAN can give a metal moments that are too large, or that the real one lacks, and can choose the wrong order."], "caution": "The crystal's structure or ground state is in some doubt; see the notes after the results.", "values": {"filled_shells": {"Ce 5d": {"electrons_per_atom": 2.4, "centre_eV": -3.18, "lower_mark_eV": null, "upper_mark_eV": -0.6}, "Ce 4f": {"electrons_per_atom": 1.1, "centre_eV": -0.64, "lower_mark_eV": -2.8, "upper_mark_eV": -0.1}, "Rh 4d": {"electrons_per_atom": 8.2, "centre_eV": -3.49, "lower_mark_eV": -6.0, "upper_mark_eV": -1.5}, "P 3p": {"electrons_per_atom": 3.4, "centre_eV": -4.63, "lower_mark_eV": -6.8, "upper_mark_eV": -1.2}}, "states_at_the_fermi_level_per_eV_per_atom": 0.59, "mean_states_per_eV_per_atom_in_ranges_from_the_fermi_level": {"−1.5 to 0 eV": 0.59, "−0.3 to 0 eV": 0.57, "0 to 0.3 eV": 0.77, "0 to 1.5 eV": 1.87}, "shares_at_the_fermi_level_percent": {"Ce 4f": 52, "Rh 4d": 24, "P 3p": 12, "Ce 5d": 8, "the rest": 4}, "states_at_the_fermi_level_per_eV_per_atom_of_its_element": {"Ce 5d": 0.22, "Ce 4f": 1.52, "Rh 4d": 0.36, "P 3p": 0.18}}, "structure": {"origin_choice": 2, "cell": {"a": 4.172, "c": 9.455}, "sites": [["Ce", "2c", 0.25, 0.25, 0.2578], ["Rh", "2a", 0.75, 0.25, 0], ["Rh", "2c", 0.25, 0.25, 0.611], ["P", "2b", 0.75, 0.25, 0.5], ["P", "2c", 0.25, 0.25, 0.8621]], "relaxed_in": "r²SCAN", "starting_structure": "a calculated one from the Materials Project"}, "ground_state": {"method": "r²SCAN", "program": "our DFT code", "energy_above_hull_meV_per_atom": 0, "magnetic_order": "antiferromagnetic"}, "notes_on_the_results": {"notes": ["Part of Ce 5d lies far down, among the s bands, which pull its lower mark down to −9.4 eV, so that isn't given as a value.", "Within 1.5 eV of the Fermi level the density of states, per eV and atom and averaged over about 0.1 eV, is highest (4.25) at +1.25 eV. It stays above half of that from +0.98 to +1.38 eV. Within 1.5 eV of the Fermi level it is lowest (0.42) at −0.80 eV.", "The remaining notes are on the crystal's structure and ground state.", "Learned potentials relaxed some other structures of this formula and put them higher, and DFT didn't calculate them, so one may still be lower.", "In its magnetic order, a distortion strains the crystal by up to 0.3%, which is averaged out in the structure that is given."]}, "run_times": {"this_property": ["Our DFT code, r²SCAN single point with density of states (20 atoms, 144 k-points, 847-point k-mesh for the density of states, spin-polarised): 4.2 min on 16 vCPUs (AMD EPYC)."]}}